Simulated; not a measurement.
{"formula": "Sr2BN2F", "space_group": "Pnma", "property": "point defect", "of": {"defect": "O on F's site"}, "method": {"name": "r²SCAN supercell at one k-point, searched from several starting structures in PBEsol, corrected for its size, and set against HSE06's band edges", "program": "VASP 6.6.1, with our DFT code for the band edges and the permittivity, and pydefect 0.10.1 for the correction", "known_error": "Twenty-four acceptors' levels were 0.26 eV from measured ones on average, and mostly too deep, and localised holes were up to 0.8 eV too deep; formation energies were 0.5 eV off for Schottky and Frenkel pairs, nearly all in halides, and a like calculation of neutral oxygen vacancies was 0.8 eV off."}, "notes": ["Charges from +1 to −1 were calculated, in a supercell of 72 atoms whose images lie 9.9 Å apart. There, at one mean-value k-point, away from Γ, VASP relaxed eight defect structures with PBEsol, and then, with r²SCAN, the best at each charge that the defect held. A relaxation stops, often at its first step in the second functional, once it is predicted to gain under 4 meV more in the first or 8 meV in the second, and that gain is counted. One that runs out of steps may have up to 50 meV left. The size correction (after Kumagai and Oba) uses a static permittivity of 9.4 to 10.4 by axis.", "The remaining notes are on the crystal's structure and ground state.", "The gap in r²SCAN is typically 20 to 30% too narrow, by our tests."], "caution": "Some of these results are doubtful; see the notes after them.", "structure": {"cell": {"a": 9.865, "b": 3.908, "c": 10.197}, "sites": [["Sr", "4c", 0.0262, 0.25, 0.1616], ["Sr", "4c", 0.1767, 0.25, 0.5201], ["B", "4c", 0.2289, 0.25, 0.8276], ["N", "4c", 0.1472, 0.25, 0.9337], ["N", "4c", 0.3173, 0.25, 0.7293], ["F", "4c", 0.4538, 0.25, 0.1005]], "relaxed_in": "r²SCAN", "starting_structure": "a measured one from the Crystallography Open Database"}, "values": {"host_band_gap_eV": 3.74, "stable_charges": [0, -1], "further_charges_may_be_stable": true, "transition_levels": [{"charges": "0/-1", "above_valence_band_eV": 0.61, "below_conduction_band_eV": 3.13, "kind": "hole localised at the defect"}], "formation_energy_with_fermi_level_at_valence_band_top_eV": {"0": 2.05, "-1": 2.66}, "formation_energy_with_fermi_level_in_mid_gap_eV": 0.79, "growth_for_these_energies": {"favours_the_defect": "most", "chemical_potentials_from_elements_at_0_K_eV": {"O": -4.61, "F": -5.8}, "in_equilibrium_with": ["N₂ gas at 1000 K and 1 bar", "solid Sr₃B₂N₄ from OQMD", "solid SrO from the Materials Project", "solid SrBON from the Materials Project"]}, "unpaired_electrons": {"0": 1, "-1": 0}, "capture_of_a_carrier": {"charge_before": 0, "captures": "electron", "zero_phonon_line_eV": 3.13, "relaxation_energy_eV": 0.61, "mean_phonon_energy_meV": 51, "huang_rhys_factor": 11.9, "classical_barrier_to_nonradiative_capture_eV": 2.61, "emission_peak_if_radiative_eV": 2.52, "emission_width_at_300_K_eV": 0.48}}, "ground_state": {"method": "r²SCAN", "program": "our DFT code", "energy_above_hull_meV_per_atom": 0, "magnetic_order": "none"}, "notes_on_the_results": {"notes": ["Aligned by the mean electrostatic potential, HSE06's valence-band top lies 0.49 eV below r²SCAN's, and its conduction-band bottom 0.20 eV above r²SCAN's, whose gap is 3.05 eV with the supercell's settings. Unless it is said below, a deep level stays put while those edges move, so its depth changes by that edge's shift.", "At the level (0/−1) the hole is localised on and around one N (one with 1 B and 3 Sr neighbours). Its energy is taken from the orbital that it empties, in the distorted cell with that orbital filled, since r²SCAN would spread it out, and moves with the valence-band top from r²SCAN to HSE06. It isn't known whether the defect can turn positive, since no starting structure put a second hole into the first one's distortion.", "At a charge of −1, it has 4 Sr at 2.35 to 2.41 Å and 2 F at 3.09 Å, where F had 4 Sr at 2.48 to 2.53 Å and 2 F at 2.97 Å. At a charge of 0 the defect has the localised hole. 43% of its orbital is on one N, with 33% on another N nearby. The first N's bond to B, of 1.33 Å, hardly changes, and its 3 bonds to Sr, of 2.57 to 2.65 Å, lengthen by between 0.05 and 0.08 Å.", "At a charge of 0 the defect can capture an electron from the conduction-band bottom, which frees 3.13 eV. The atoms then move, by 2.3 amu^½ Å in mass-weighted distance, and give 0.61 eV to phonons, so the emission peaks at 2.52 eV. Of that relaxation, 0.31 eV is the correction for the cell's size, mostly for the ions' polarisation beyond it. The motion and its forces are only those within the cell. By the forces that set off that motion, the phonons' mean energy is 51 meV, and so the Huang–Rhys factor is 12. That makes the band 0.42 eV wide at half its height in the cold, and 0.48 eV at 300 K. The two states' parabolas cross 2.6 eV up, which is the classical barrier to capture without light. Any error in HSE06's gap passes into these energies. Stiff modes rule the phonons' mean energy, so the Huang–Rhys factor is a lower bound. In our tests in GaN, this method's emission peaks were 0.15 to 0.9 eV too low.", "By this method a hole also traps itself in the perfect crystal, by 0.23 eV, so no more than the rest of its depth binds it to the defect.", "F₂, N₂ and O₂ are taken as no richer than at 1000 K and 1 bar, and all else is at 0 K. With the Fermi level less than 1.08 eV below the conduction-band bottom its energy is below zero, so it would form until it had pushed the Fermi level back.", "Only the nearest neighbours are listed, so longer bonds may be left out. HSE06 often makes so wide a gap too narrow, by a few tenths of an eV or, in the widest, by over 2 eV, so levels may lie further from one edge or both than is given, and one just inside the true gap may be missed. The edges' error also passes into the formation energies of charged states, and of those with a shallow or localised carrier."]}, "run_times": {"this_property": ["Our DFT code, r²SCAN single point (24 atoms, 24 k-points): 14 s on 4 vCPUs (AMD EPYC).", "Our DFT code, HSE06 single point (24 atoms, 12 k-points): 58 s on 16 vCPUs (AMD EPYC).", "Our DFT code, r²SCAN single point with band energies (24 atoms, 48 k-points, bands at 4 k-points): 24 s on 4 vCPUs (AMD EPYC).", "Our DFT code, r²SCAN DFPT Γ-point phonons, permittivity and Born charges with their ground state (24 atoms, 24 k-points, further k-points of its own for the field's response): 51 s on 16 vCPUs (AMD EPYC).", "pydefect, finite-size charge corrections, 14 runs: 2 to 8 s each on 4 vCPUs (AMD EPYC), summing to 51 s.", "Its runs, timed or not, include those on the perfect crystal, and any on an element, but not those behind its hull of competing phases."]}}